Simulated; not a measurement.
{"formula": "W0.25Mo0.75", "space_group": "Im-3m", "property": "random alloy", "of": {"alloy": "W1-xMox", "x": 0.75}, "method": {"name": "r²SCAN on a special quasirandom cell of 60 atoms, at 0 K and without the entropy of mixing", "program": "The DFT code, and icet 4.0 for the arrangement", "known_error": "In our tests on six alloys of two metals, the mixing energy missed the measured or fitted one by 17 meV per atom on average, and by 48 in Cu–Au."}, "notes": ["Neither end member was found to have moments, and the cell was calculated without spin.", "The distances are means over each shared site's 8 nearest atoms.", "The formation energy is relative to bcc Mo and bcc W."], "caution": "Some of these results are doubtful; see the notes after them.", "values": {"mixing_energy_meV_per_atom": -0.6, "interaction_parameter_eV_per_shared_site": -0.003, "formation_energy_eV_per_atom": -0.001, "density_g_per_cm3": 12.46, "volume_Å3_per_atom": 15.71, "volume_above_vegards_law_percent": 0.0, "mean_nearest_neighbour_distances_Å": {"W–W": 2.74, "W–Mo": 2.73, "Mo–Mo": 2.73}}, "structure": {"cell": {"a": 3.156}, "sites": [[{"W": 0.25, "Mo": 0.75}, "2a", 0, 0, 0]], "relaxed_in": "r²SCAN", "starting_structure": "one between the relaxed W and Mo, both begun in the structure of W, which is a measured one from the Crystallography Open Database"}, "ground_state": {"method": "r²SCAN", "program": "dft", "energy_above_hull_meV_per_atom": 5}, "notes_on_the_results": {"notes": ["Among measured and predicted phases the hull is of WMo (Pm-3m) and Mo in its lowest form, and lies 6 meV per atom below the end members in this structure, from which the mixing energy is taken.", "The mixing energy takes the end members on their usual meshes, and would be 0.1 meV per atom with them on the cell's own k-points. In our tests on small cells of metals, the k-points left errors of up to 4 meV per atom in the mixing energy.", "The structure is the supercell's average, in W's symmetry, and the atoms lie up to 0.01 Å from its sites. A learned potential took the relaxation's first steps, and DFT finished it.", "Another structure of this formula, one from OQMD in space group Fm-3m, lies 3 meV per atom below the crystal, which counts as a tie, and has nearly the same volume."]}, "run_times": {"this_property": ["r²SCAN single point, 8 runs (1 atom): from 1 s (9×9×9 k-mesh, spin-polarised) to 19 s (6,000 k-points) on 4 vCPUs, summing to 44 s.", "r²SCAN single point (60 atoms, 100 k-points): 11 min on 16 vCPUs (AMD EPYC).", "r²SCAN relaxation, 4 runs (1 atom): from 4 s (18×18×18 k-mesh, 4 steps) to 20 s (24×24×24 k-mesh, 4 steps) on 4 vCPUs, summing to 37 s.", "r²SCAN relaxation (60 atoms, 48 k-points, 5 steps): 28 min on 16 vCPUs (AMD EPYC).", "r²SCAN single point with band energies, 2 runs (1 atom, 14×14×14 k-mesh, bands at 413 k-points): 2 s each on 4 vCPUs.", "r²SCAN single point with density of states (1 atom, 21×21×21 k-mesh): 2 s on 4 vCPUs (Intel Xeon 6975P-C).", "r²SCAN+SOC single point with density of states (1 atom, 21×21×21 k-mesh): 7 s on 4 vCPUs (AMD EPYC 9R45).", "The learned potential PET-MAD, first guess at the structure, which DFT may not use (1 atom): 12 s on 4 vCPUs (AMD EPYC).", "The learned potential PET-MAD, relaxations of the shaken end members, with the choice of their supercell (60 atoms): 34 s on 4 vCPUs (AMD EPYC).", "icet and the learned potential PET-MAD, search for a special quasirandom structure, and its relaxation to start DFT from (60 atoms): 27 s on 4 vCPUs (AMD EPYC).", "Together these used 11 vCPU-hours.", "Of these, the runs added for a random alloy's supercell used 11 vCPU-hours.", "Its runs, timed or not, include those on its pure end members."]}}